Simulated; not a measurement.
{"reaction": "[Ce(C₂HO₄)(H₂O)₈]³⁺ ⇌ [Ce(C₂O₄)(H₂O)₆]²⁺ + 2 H₂O + H⁺", "what": "Loss of a proton from Ce(IV) with 1 × oxalate, at a net charge of +3", "ligand": {"name": "oxalate", "as_a_neutral_molecule": "C₂H₂O₄", "SMILES_without_its_movable_protons,_and_with_its_donors_numbered": "[O-:1]C(=[O:2])C([O-:3])=[O:4]"}, "about": "An equilibrium in water at 25 °C and infinite dilution, of the sort that decides what wet etches, cleans and polishes dissolve and keep in solution. A complex here has one central atom, and is given in its lowest form found, with whatever number of bound waters that has. Ions and ligands are crossed to fill series, so many of these species would really precipitate, polymerise or react further, or form too slowly to be seen, and none of that is considered.", "series": ["Loss of a proton from M(IV) with 1 × oxalate, at a net charge of +3", "Loss of a proton from Ce(IV) with 1 × L, at a net charge of +3", "Loss of a proton from Ce(IV) with n × oxalate, at a net charge of +5 − 2n", "Loss of a proton from Ce(IV) with 1 × oxalate, at a net charge of q"], "method": {"solvent": "There are two models of the water, both inside a continuum. The fuller one gives each solute 12 explicit outer waters, beyond any that are bound to its centre. The other has no outer waters. The continuum has no hydrogen bonds, and hydrates small or highly charged ions too weakly, so without outer waters a reaction that neutralises charge is often too favourable by many powers of ten.", "structures": "The learned potential OrbMol-v2, with a cheap continuum and corrections from DFT, searched the number of bound waters, the donors, the protons' places, the shape and the conformation. The lowest forms were then relaxed in B3LYP-D4 by PySCF, in C-PCM water with SMD's radii, with def2-SVP on H to F, def2-TZVP on heavier atoms (less the main groups' f functions), and diffuse functions on N, chalcogens and halogens. They were ranked by their free energy in ωB97M-V, the main method, less 8 kJ/mol for each bound water, which is our estimate of its gain from outer waters. The lowest was given outer waters, as were any close second and any likely form with one or two more bound waters, which may last only among outer ones. The lowest of those was then taken, by that method and the potential's vibrations, or by DFT's own where those were in doubt. It's used in every method. The model with no outer waters uses the form from which that cluster was begun, which needn't be its own lowest. Except under its clusters, a species is described below as it is with no outer waters.", "outer_waters": "The learned potential searched about 250 arrangements of the outer waters on that form, and B3LYP-D4 relaxed the whole of the likeliest cluster in which the solute keeps its protons and ligands. Its vibrations are from one-sided differences of DFT's forces, less the potential's estimate of their anharmonic error. A solute X has the chemical potential of X(H₂O)₁₂, less that of (H₂O)₁₂ at a twelfth of the liquid's concentration. One minimum so stands for the liquid's many arrangements. Bound waters may come off as it relaxes, which leaves more than 12 outer ones, and those further ones are subtracted at water's own chemical potential. The solute's conformation isn't searched again among the waters, so it may keep an inner hydrogen bond that they would really open. A free ligand, or an ion with only water's ligands, usually has the mean of two or three independent searches. Any CCSD(T) value with outer waters is ωB97M-V's, plus what CCSD(T) changes in the reaction without them, in which each proton is for this counted as H₃O⁺ less H₂O. There is none if a species has another form among the waters.", "free_energies": "All methods share the terms for nuclear motion: a rigid rotor with B3LYP-D4's unscaled harmonic vibrations, from differences of its forces, with Grimme's free-rotor entropy for modes under about 100 cm⁻¹. Small imaginary wavenumbers, which waters' nearly free turns often give, count as real. The terms include the spin's multiplicity and the symmetry number, which for a complex and its clusters is that of its donors on the nearest ideal polyhedron, halved if it's chiral and its ligand isn't. A linear complex has the whole molecule's, if that is larger. Other forms, conformers and orbital degeneracy aren't counted. Solutes are at 1 mol/L, and water is the pure liquid.", "stand_ins": "So it searched again, with a closed-shell element standing in for the centre, for the forms and outer waters of [Ce(C₂HO₄)(H₂O)₈]³⁺, and for the forms and outer waters of [Ce(C₂O₄)(H₂O)₆]²⁺. DFT relaxed both results with the real element, and the second was taken if it was clearly lower or a new form.", "energies": "Final energies are single points by PySCF, in the def2-TZVPD basis with density fitting, in SMD's continuum of water at 25 °C, with SMD18's radii for Br and I and at least 2 Å for each metal. Elements past Kr have def2's scalar-relativistic core potentials, and there is no other relativity, no spin–orbit coupling and no counterpoise correction. The second continuum is C-PCM, with 1.2 times the van der Waals radii (1.32 Å for H, and at least 2.4 Å for metals) and no surface tensions. The values in a vacuum are on the same structures. There most ions with two or more negative charges don't bind their last electrons, which only the basis holds in. Ce has def2-TZVP, with no diffuse functions.", "water": "With outer waters, a water molecule's chemical potential is the step from (H₂O)₁₂ to (H₂O)₁₃, by the means of about 16 searches of each. Without them, it's that of one molecule in the continuum, at 55.34 mol/L.", "protons": "With outer waters, the proton's chemical potential is calculated, as the step from (H₂O)₁₂ to H⁺(H₂O)₁₂. Without them it isn't calculated: its hydration free energy is −1112.5 kJ/mol, which Tissandier and colleagues derived from measurements (as given by Kelly, Cramer and Truhlar, J. Phys. Chem. B 111, 408).", "properties": "Charges, spins and Wiberg's bond orders are of ωB97M-V's orbitals in SMD, in intrinsic atomic orbitals that are built on the free atoms' Hartree–Fock orbitals. The frontier levels are that calculation's too, where the lowest empty one is often a diffuse state, and the dipole is about the centre of mass.", "tests": "Of 464 species that were searched again with twice the starts, 13 came out over 14 kJ/mol lower with outer waters, which is 2.5 powers of ten in a constant, and 13 as much higher. The largest fall was 25 kJ/mol. Of 925 searches of outer waters on ions that had several, 1 ended over 25 kJ/mol above their middle one, or the lower of two. Such a stray is left out, but wouldn't be noticed in a complex with a ligand, which nearly always has only one. In 189 reactions with no outer waters, ωB97M-V/def2-QZVPPD was 2.9 kJ/mol from the main method on average (4.2% of their free energies' mean size). In 189 reactions with no outer waters, ωB97M-V by Psi4 was 0.9 kJ/mol from the main method on average (1.3% of their free energies' mean size).", "runs": "The runs below include those on rival forms, whose warnings needn't apply to the forms that are used."}, "results": [{"model": "with 12 outer waters", "equation": "[Ce(C₂HO₄)(H₂O)₈]³⁺ ⇌ [Ce(C₂O₄)(H₂O)₆]²⁺ + 2 H₂O + H⁺", "known_error": "Against 183 pKa values of complexes and oxoacids that were measured, or follow from measured constants, ωB97M-V's values with 12 outer waters were 1.6 powers of ten off on average (26% of their mean size), with a mean error of −0.3. The other methods' average misses were: PBE0-D3(BJ) 2.2, r²SCAN-D4 2.6, CCSD(T) 2.1 (on 81). Between like-charged cases that differ only in the ion or the ligand, the 1548 changes were off by 55% of their measured mean size, and 90% of the 1221 of a power of ten or more had the right sign. Within one oxidation state, the 563 changes were off by 80% of their measured mean size, and 85% of the 362 of a power of ten or more had the right sign. The check of ωB97M-V, whose marks were 2 powers of ten, 50% and 85%, was missed. For the 15 with this case's charges, the mean error was −0.6, with a standard deviation of 1.4. Too few have this ion or this ligand to give an error for those.", "scatter": "Independent searches of one solute's outer waters scatter by about 6 kJ/mol, which here is a standard deviation of about 1.4 in the value.", "pKa": {"ωB97M-V": -7.2, "PBE0-D3(BJ)": -10.9, "r²SCAN-D4": -9.2}, "agreement": "The 3 methods agree in sign, and span 3.7, or 51% of ωB97M-V's value. They share the structures and the model of the water, whose errors aren't in that spread."}, {"model": "with no outer waters", "equation": "[Ce(C₂HO₄)(H₂O)₈]³⁺ ⇌ [Ce(C₂O₄)(H₂O)₆]²⁺ + 2 H₂O + H⁺", "known_error": "Against 184 pKa values of complexes and oxoacids that were measured, or follow from measured constants, ωB97M-V's values with no outer waters were 3.7 powers of ten off on average (61% of their mean size), with a mean error of −1.6. The other methods' average misses were: PBE0-D3(BJ) 3.7, r²SCAN-D4 3.6, LC-ωPBE-D3(BJ) 3.8, CCSD(T) 4.3 (on 98). Between like-charged cases that differ only in the ion or the ligand, the 1583 changes were off by 91% of their measured mean size, and 87% of the 1256 of a power of ten or more had the right sign. Within one oxidation state, the 564 changes were off by 118% of their measured mean size, and 85% of the 363 of a power of ten or more had the right sign. The check of ωB97M-V, whose marks were 2 powers of ten, 50% and 85%, was missed. For the 15 with this case's charges, the mean error was −6.8, with a standard deviation of 3.8. Too few have this ion or this ligand to give an error for those.", "pKa": {"ωB97M-V": -13.4, "PBE0-D3(BJ)": -12.6, "r²SCAN-D4": -12.5, "LC-ωPBE-D3(BJ)": -13.1}, "agreement": "The 4 methods agree in sign, and span 0.9, or 7% of ωB97M-V's value. They share the structures and the model of the water, whose errors aren't in that spread.", "in_another_continuum": {"ωB97M-V in C-PCM": -14.7}}], "free_energy's_parts_kJ_per_mol": {"ωB97M-V energy in a vacuum": 509.8, "ωB97M-V SMD solvation": 652.2, "the protons' cited hydration": -1112.5, "B3LYP-D4 nuclear motion, with spin and symmetry": -126.1, "total with no outer waters": -76.6, "ωB97M-V change to the model with outer waters": 35.3, "total with 12 outer waters": -41.2}, "species": [{"species": "[Ce(C₂HO₄)(H₂O)₈]³⁺", "spin": "singlet", "coordination_number": 9, "shape": "capped square antiprismatic", "bonds_to_the_centre": [{"donor": "carboxyl O of C₂HO₄", "B3LYP-D4_lengths_Å": [2.187], "ωB97M-V_bond_orders": [0.89]}, {"donor": "H₂O", "B3LYP-D4_lengths_Å": [2.44, 2.46, 2.475, 2.478, 2.486, 2.507, 2.514, 2.526], "ωB97M-V_bond_orders": [0.45, 0.43, 0.42, 0.42, 0.41, 0.39, 0.39, 0.38]}], "ωB97M-V_charges_e": {"Ce": 1.5, "C₂HO₄": -0.36, "H₂O, on average": 0.23}, "the_ligands'_movable_protons_are_on": {"carboxyl O": 1}, "most_positive_proton": {"on": "O", "ωB97M-V_charge_e": 0.443, "B3LYP-D4_bond_length_Å": 0.979}, "ωB97M-V_levels_eV": {"highest filled": -10.806, "lowest empty": -3.208}, "ωB97M-V_dipole_D": 22.62, "ωB97M-V_SMD_solvation_energy_kJ_per_mol": -1890.9, "B3LYP-D4_zero_point_energy_kJ_per_mol": 615.3, "symmetry_number": 1, "searched": {"relaxations by the learned potential": 440, "constitutions ranked by DFT": 62, "forms that DFT began to relax": 18}, "other_forms": [{"form": "[Ce(C₂HO₄)(H₂O)₇]³⁺", "spin": "singlet", "shape": "capped square antiprismatic", "donors": {"carboxyl O of C₂HO₄": 2, "H₂O": 7}, "the_ligands'_movable_protons_are_on": {"carboxyl O": 1}, "free_energy_above_it_with_no_outer_waters_kJ_per_mol": {"ωB97M-V": -20.4, "PBE0-D3(BJ)": -18.4, "r²SCAN-D4": -18.9, "LC-ωPBE-D3(BJ)": -22.1}}, {"form": "[Ce(C₂HO₄)(H₂O)₆]³⁺", "spin": "singlet", "shape": "square antiprismatic", "donors": {"carboxyl O of C₂HO₄": 2, "H₂O": 6}, "the_ligands'_movable_protons_are_on": {"carboxyl O": 1}, "free_energy_above_it_with_no_outer_waters_kJ_per_mol": {"ωB97M-V": -13.5, "PBE0-D3(BJ)": -18.6, "r²SCAN-D4": -10.6, "LC-ωPBE-D3(BJ)": -23.8}}], "B3LYP-D4_harmonic_wavenumbers_cm⁻¹": "26 35 46 54 59 69 72 99 110 114 128 133 133 141 141 156 165 170 178 185 193 201 208 211 224 230 237 238 251 260 261 266 274 291 295 318 350 359 373 383 389 417 423 437 444 451 528 543 546 547 564 569 574 591 610 682 694 850 872 884 1182 1292 1423 1539 1564 1569 1573 1574 1578 1597 1604 1707 1760 3356 3671 3730 3732 3732 3735 3735 3737 3740 3780 3812 3814 3818 3818 3818 3819 3821", "B3LYP-D4_atoms_Å": "Ce 0.000 0.000 0.000; O -3.695 -1.333 3.829; C -2.610 -1.183 3.104; O -1.550 -1.738 3.316; C -2.833 -0.203 1.916; O -1.744 0.132 1.312; O -3.953 0.180 1.631; O -1.872 0.756 -1.498; O 2.412 0.546 0.167; O 0.748 0.632 -2.308; O 0.655 1.186 2.132; O -0.030 2.454 -0.167; O 0.602 -1.689 1.655; O 1.267 -1.870 -1.038; O -1.408 -1.973 -0.499; H -3.533 -1.955 4.567; H -2.728 0.729 -1.040; H -1.991 0.224 -2.303; H 2.992 0.148 -0.504; H 2.631 1.493 0.187; H 0.312 0.162 -3.039; H 1.703 0.550 -2.473; H 1.533 0.946 2.473; H 0.031 0.995 2.853; H 0.557 2.913 0.457; H 0.145 2.829 -1.047; H -0.132 -1.732 2.319; H 1.412 -1.484 2.150; H 1.979 -1.677 -1.671; H 1.619 -2.531 -0.417; H -2.360 -1.810 -0.605; H -1.127 -2.480 -1.279", "forms_compared_with_outer_waters": {"about": "Each is from its own search, and as DFT left it. Their free energies are by ωB97M-V and the learned potential's vibrations, and are unsure by about 10 kJ/mol. ", "forms": [{"form": "[Ce(C₂HO₄)(H₂O)₈]³⁺", "spin": "singlet", "shape": "tricapped trigonal prismatic", "donors": {"carboxyl O of C₂HO₄": 1, "H₂O": 8}, "the_ligands'_movable_protons_are_on": {"carboxyl O": 1}, "free_energy_kJ_per_mol": 0}, {"form": "[Ce(C₂HO₄)(H₂O)₆]³⁺", "spin": "singlet", "shape": "square antiprismatic", "donors": {"carboxyl O of C₂HO₄": 2, "H₂O": 6}, "the_ligands'_movable_protons_are_on": {"carboxyl O": 1}, "free_energy_kJ_per_mol": 22}]}, "its_clusters_with_outer_waters": [{"hydrogen_bonds_given_to_the_outer_waters": 14, "hydrogen_bonds_taken_from_them": 4, "ωB97M-V_charge_on_them_e": 0.87, "B3LYP-D4_bonds_to_the_centre_Å": {"carboxyl O of C₂HO₄": [2.264], "H₂O": [2.388, 2.416, 2.46, 2.466, 2.479, 2.49, 2.561, 2.595]}, "ωB97M-V_chemical_potential_less_that_with_no_outer_waters_kJ_per_mol": -58.6}], "the_first_cluster's_B3LYP-D4_atoms_Å": "Ce 0.000 0.000 0.000; O -2.597 -0.775 4.794; C -1.764 -0.522 3.833; O -0.541 -0.532 3.930; C -2.457 -0.205 2.475; O -1.663 0.121 1.531; O -3.682 -0.288 2.394; O -2.064 0.858 -1.251; O 2.428 0.386 -0.075; O 0.519 0.451 -2.287; O 0.810 1.084 2.078; O 0.119 2.406 -0.185; O 0.685 -1.783 1.597; O 1.192 -1.988 -1.167; O -1.532 -1.890 -0.401; H -2.119 -0.997 5.677; H -2.865 0.406 -0.883; H -2.032 0.545 -2.185; H 2.891 0.048 -0.886; H 2.683 1.338 0.050; H -0.157 0.233 -2.976; H 1.311 0.850 -2.734; H 1.764 1.141 2.351; H 0.357 0.628 2.817; H 0.984 2.745 0.148; H 0.034 2.770 -1.106; H 0.284 -1.585 2.464; H 1.665 -1.763 1.750; H 2.014 -1.705 -1.630; H 1.454 -2.691 -0.552; H -2.482 -1.630 -0.349; H -1.415 -2.309 -1.288; O 2.750 3.026 0.194; H 2.843 3.485 -0.676; H 3.268 3.525 0.843; O -1.603 -0.296 -3.716; H -1.808 -0.121 -4.646; H -1.456 -1.266 -3.623; O 2.568 3.948 -2.356; H 1.596 4.064 -2.446; H 2.972 4.744 -2.734; O 2.662 1.480 -3.542; H 2.751 2.399 -3.185; H 2.536 1.574 -4.498; O 3.351 -1.366 1.839; H 3.230 -0.781 1.056; H 4.033 -2.010 1.597; O -4.019 -0.729 -0.273; H -4.141 -0.537 0.685; H -4.890 -0.939 -0.643; O -0.862 -2.792 -2.887; H -0.931 -3.703 -3.210; H 0.044 -2.690 -2.527; O -0.175 3.573 -2.630; H -1.134 3.729 -2.436; H -0.164 2.871 -3.299; O -1.496 -1.321 7.054; H -1.637 -2.249 7.305; H -0.530 -1.215 7.024; O 3.313 1.121 3.108; H 3.569 0.219 2.821; H 3.948 1.711 2.672; O -2.723 3.562 -1.706; H -3.479 3.588 -2.313; H -2.595 2.610 -1.493; O 3.444 -0.791 -2.257; H 3.361 -0.030 -2.877; H 4.372 -1.068 -2.267"}, {"species": "[Ce(C₂O₄)(H₂O)₆]²⁺", "spin": "singlet", "coordination_number": 8, "shape": "square antiprismatic", "bonds_to_the_centre": [{"donor": "carboxyl O of C₂O₄", "B3LYP-D4_lengths_Å": [2.251, 2.256], "ωB97M-V_bond_orders": [0.78, 0.77]}, {"donor": "H₂O", "B3LYP-D4_lengths_Å": [2.447, 2.459, 2.476, 2.477, 2.477, 2.48], "ωB97M-V_bond_orders": [0.43, 0.42, 0.4, 0.41, 0.4, 0.4]}], "ωB97M-V_charges_e": {"Ce": 1.55, "C₂O₄": -1.0, "H₂O, on average": 0.24}, "most_positive_proton": {"on": "O", "ωB97M-V_charge_e": 0.443, "B3LYP-D4_bond_length_Å": 0.972}, "ωB97M-V_levels_eV": {"highest filled": -10.382, "lowest empty": -2.816}, "ωB97M-V_dipole_D": 31.68, "ωB97M-V_SMD_solvation_energy_kJ_per_mol": -1177.1, "B3LYP-D4_zero_point_energy_kJ_per_mol": 445.2, "symmetry_number": 1, "searched": {"relaxations by the learned potential": 880, "constitutions ranked by DFT": 118, "forms that DFT began to relax": 26}, "other_forms": [{"form": "[Ce(C₂HO₄)(OH)(H₂O)₆]²⁺", "spin": "singlet", "shape": "dodecahedral", "donors": {"carboxyl O of C₂HO₄": 1, "H₂O": 6, "OH": 1}, "the_ligands'_movable_protons_are_on": {"carboxyl O": 1}, "free_energy_above_it_with_no_outer_waters_kJ_per_mol": {"ωB97M-V": 13.5, "PBE0-D3(BJ)": 18.1, "r²SCAN-D4": 22.2, "LC-ωPBE-D3(BJ)": 14.1}}, {"form": "[Ce(C₂HO₄)(OH)(H₂O)₆]²⁺", "spin": "singlet", "shape": "tricapped trigonal prismatic", "donors": {"carboxyl O of C₂HO₄": 2, "H₂O": 6, "OH": 1}, "the_ligands'_movable_protons_are_on": {"carboxyl O": 1}, "free_energy_above_it_with_no_outer_waters_kJ_per_mol": {"ωB97M-V": 16.7, "PBE0-D3(BJ)": 28.0, "r²SCAN-D4": 25.1, "LC-ωPBE-D3(BJ)": 21.1}}], "B3LYP-D4_harmonic_wavenumbers_cm⁻¹": "29i 41 46 49 68 79 94 104 107 113 118 122 129 136 144 150 153 168 176 185 212 237 241 251 262 272 286 298 318 335 339 355 358 370 379 477 490 502 505 508 512 516 517 572 756 844 879 1229 1332 1551 1560 1560 1562 1564 1565 1713 1732 3726 3731 3732 3732 3734 3736 3807 3811 3812 3812 3815 3817", "B3LYP-D4_atoms_Å": "Ce 0.000 0.000 0.000; O -2.097 -2.293 -3.037; C -1.724 -1.493 -2.196; O -0.631 -1.561 -1.502; C -2.565 -0.225 -1.838; O -1.994 0.492 -0.920; O -3.626 0.017 -2.386; O 1.562 0.637 1.814; O 0.496 -2.169 1.085; O -0.426 2.332 0.727; O -1.478 -0.289 1.929; O 2.280 -0.572 -0.782; O 0.680 1.342 -1.946; H 2.241 -0.018 2.048; H 1.142 0.899 2.651; H 1.173 -2.178 1.783; H 0.716 -2.901 0.485; H -1.021 2.838 0.148; H 0.355 2.894 0.863; H -1.977 0.498 2.205; H -1.095 -0.668 2.739; H 2.706 -1.279 -0.268; H 2.337 -0.848 -1.713; H 1.547 1.778 -1.908; H 0.046 2.023 -2.227", "forms_compared_with_outer_waters": {"about": "Each is from its own search, and as DFT left it. Their free energies are by ωB97M-V and the learned potential's vibrations, and are unsure by about 10 kJ/mol. ", "forms": [{"form": "[Ce(C₂O₄)(H₂O)₆]²⁺", "spin": "singlet", "shape": "square antiprismatic", "donors": {"carboxyl O of C₂O₄": 2, "H₂O": 6}, "free_energy_kJ_per_mol": 0}, {"form": "[Ce(C₂HO₄)(OH)(H₂O)₆]²⁺", "spin": "singlet", "shape": "dodecahedral", "donors": {"carboxyl O of C₂HO₄": 1, "H₂O": 6, "OH": 1}, "the_ligands'_movable_protons_are_on": {"carboxyl O": 1}, "free_energy_kJ_per_mol": 41}]}, "its_clusters_with_outer_waters": [{"hydrogen_bonds_given_to_the_outer_waters": 11, "hydrogen_bonds_taken_from_them": 4, "ωB97M-V_charge_on_them_e": 0.66, "B3LYP-D4_bonds_to_the_centre_Å": {"carboxyl O of C₂O₄": [2.31, 2.329], "H₂O": [2.379, 2.412, 2.416, 2.445, 2.457, 2.507]}, "ωB97M-V_chemical_potential_less_that_with_no_outer_waters_kJ_per_mol": -48.4}], "the_first_cluster's_B3LYP-D4_atoms_Å": "Ce 0.000 0.000 0.000; O -1.904 -1.496 -3.687; C -1.591 -0.934 -2.647; O -0.566 -1.206 -1.910; C -2.439 0.240 -2.071; O -1.965 0.717 -0.981; O -3.452 0.629 -2.652; O 1.291 0.071 2.037; O 0.177 -2.409 0.671; O -0.373 2.187 1.028; O -1.745 -0.476 1.545; O 2.263 -0.702 -0.652; O 0.708 1.585 -1.681; H 2.226 0.409 2.020; H 0.822 0.547 2.771; H 0.001 -2.522 1.636; H 1.057 -2.784 0.505; H -1.159 2.689 0.696; H 0.432 2.775 0.930; H -2.351 0.276 1.816; H -1.496 -1.006 2.337; H 2.815 -1.202 0.016; H 2.240 -1.250 -1.486; H 1.621 1.899 -1.523; H 0.131 2.398 -1.795; O -2.587 3.528 0.259; H -2.742 4.434 0.621; H -3.350 3.314 -0.341; O 3.396 1.790 -0.702; H 3.153 0.838 -0.803; H 4.121 1.961 -1.322; O -0.865 3.694 -1.984; H -0.380 4.533 -1.991; H -1.450 3.739 -1.194; O 1.841 3.633 0.747; H 2.268 3.809 1.599; H 2.458 3.037 0.270; O 3.893 -1.811 1.143; H 3.456 -2.358 1.814; H 4.052 -0.948 1.584; O -2.978 6.051 1.261; H -2.247 6.652 1.042; H -3.031 6.076 2.229; O -0.665 -2.279 3.278; H -0.034 -1.996 3.959; H -1.185 -2.990 3.685; O -0.170 1.581 3.736; H -0.926 1.097 4.102; H -0.487 1.939 2.878; O -3.380 1.537 2.122; H -3.282 1.868 3.028; H -3.123 2.291 1.543; O 3.872 0.863 1.912; H 3.911 1.370 1.072; H 4.262 1.427 2.596; O 1.868 -2.111 -2.888; H 2.028 -3.064 -2.804; H 0.908 -1.994 -2.715; O -4.577 2.864 -1.450; H -4.229 2.047 -1.880; H -5.390 2.587 -1.000"}], "run_times": ["a search by a learned potential (OrbMol-v2, with a cheap continuum), with single points and forces by B3LYP-D4 in C-PCM water in PySCF, 3 runs (28 to 34 atoms): 1,137 to 1,941 s each on 16 vCPUs (AMD EPYC).", "relaxation of the likeliest forms by B3LYP-D4 in C-PCM water, in PySCF, 7 runs (28 to 34 atoms): 705 to 3,874 s each on 16 vCPUs (AMD EPYC, Intel Xeon).", "a search by a learned potential (OrbMol-v2, with a cheap continuum and a closed-shell stand-in for the centre), with single points and forces by B3LYP-D4 in C-PCM water in PySCF, 2 runs (31 to 35 atoms): 1,756 to 2,087 s each on 16 vCPUs (AMD EPYC, Intel Xeon).", "a search by a learned potential (OrbMol-v2, with a cheap continuum), with single points by B3LYP-D4 in C-PCM water in PySCF (3 atoms): 18 s on 8 vCPUs (AMD EPYC).", "relaxation of the likeliest forms by B3LYP-D4 in C-PCM water, in PySCF (3 atoms): 17 s on 4 vCPUs (AMD EPYC).", "vibrations by B3LYP-D4 in C-PCM water, in PySCF (3 atoms): 5 s on 4 vCPUs (AMD EPYC).", "def2-TZVPD single points in PySCF, in four functionals in SMD water, and in ωB97M-V also in C-PCM and a vacuum (3 atoms): 11 s on 4 vCPUs (AMD EPYC).", "def2-TZVPD single points in PySCF, in four functionals in SMD water, and in ωB97M-V also in C-PCM and a vacuum, 17 runs (22 to 34 atoms): 725 to 2,195 s each on 8 vCPUs (AMD EPYC, Intel Xeon).", "vibrations by B3LYP-D4 in C-PCM water, in PySCF, 2 runs (25 to 26 atoms): 1,790 to 1,875 s each on 16 vCPUs (AMD EPYC, Intel Xeon).", "vibrations by B3LYP-D4 in C-PCM water, in PySCF, 5 runs (28 to 32 atoms): 1,045 to 2,255 s each on 32 vCPUs (AMD EPYC).", "a search of outer waters by a learned potential (OrbMol-v2, with a cheap continuum), 5 runs (61 to 68 atoms): 1,233 to 2,336 s each on 32 vCPUs (AMD EPYC, Intel Xeon).", "relaxation with outer waters by B3LYP-D4 in C-PCM water, in PySCF, 10 runs (61 to 68 atoms): 1,746 to 4,190 s each on 32 vCPUs (AMD EPYC, Intel Xeon).", "a search of outer waters by a learned potential (OrbMol-v2, with a cheap continuum), with a closed-shell stand-in for the centre, 5 runs (61 to 68 atoms): 1,427 to 2,911 s each on 32 vCPUs (AMD EPYC, Intel Xeon).", "def2-TZVPD single points in PySCF, in three functionals in SMD water, 4 runs (61 to 65 atoms): 2,090 to 3,341 s each on 32 vCPUs (AMD EPYC, Intel Xeon).", "def2-TZVPD single points in PySCF, in three functionals in SMD water (68 atoms): 1,605 s on 60 vCPUs (Intel Xeon).", "vibrations with outer waters by B3LYP-D4 in C-PCM water, in PySCF, 9 runs (61 to 68 atoms): 3,038 to 7,874 s each on 32 vCPUs (AMD EPYC, Intel Xeon).", "a search by a learned potential (OrbMol-v2, with a cheap continuum), with single points by B3LYP-D4 in C-PCM water in PySCF (34 atoms): 796 s on 16 vCPUs (Intel Xeon).", "a search for forms with more bound waters by a learned potential (OrbMol-v2, with a cheap continuum), with single points by B3LYP-D4 in C-PCM water in PySCF (31 atoms): 204 s on 8 vCPUs (AMD EPYC)."]}